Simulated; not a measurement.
{"formula": "Zr2ON2", "space_group": "Pnma", "property": "band gap", "method": {"name": "HSE06, without phonons or spin–orbit coupling, but for the values that name the coupling", "program": "dft", "known_error": "In our tests on 27 semiconductors to which it gave under 1 eV, HSE06 missed the measured gap by 0.2 eV on average."}, "notes": ["The change that spin–orbit coupling makes to the gap is from HSE06 made self-consistent with it."], "structure": {"cell": {"a": 8.533, "b": 3.126, "c": 8.467}, "sites": [["Zr", "4c", 0.0046, 0.25, 0.1781], ["Zr", "4c", 0.1811, 0.25, 0.5016], ["O", "4c", 0.2743, 0.25, 0.1894], ["N", "4c", 0.1234, 0.25, 0.9441], ["N", "4c", 0.4524, 0.25, 0.8671]], "relaxed_in": "r²SCAN", "starting_structure": "a calculated one from the Materials Project"}, "values": {"band_gap_eV": 0.73, "gap_type": "direct", "valence_top_at": "Γ", "conduction_bottom_at": "Γ", "least_direct_gap_eV": 0.73, "band_gap_with_spin_orbit_eV": 0.73, "least_direct_gap_with_spin_orbit_eV": 0.73}, "ground_state": {"method": "r²SCAN", "program": "dft", "energy_above_hull_meV_per_atom": 100, "band_gap_eV": 0.23, "magnetic_order": "none"}, "notes_on_the_results": {"notes": ["The remaining notes are on the crystal's structure and ground state.", "The crystal lies 100 meV per atom above another structure of this formula, one from the Materials Project in space group P1."]}, "run_times": {"this_property": ["HSE06 single point, 2 runs (20 atoms): 23 s (32 k-points) and 26 s (108 k-points) on 16 vCPUs (Intel Xeon).", "HSE06 single point with band energies, 2 runs (20 atoms, bands at 4 k-points): 22 s (32 k-points) and 69 s (108 k-points) on 16 vCPUs (Intel Xeon).", "r²SCAN+SOC single point with band energies (20 atoms, 48 k-points, with a search for the band edges over many further k-points): 22 s on 16 vCPUs (Intel Xeon).", "HSE06+SOC single point (20 atoms, 32 k-points): 2.1 min on 16 vCPUs (Intel Xeon).", "HSE06+SOC single point with band energies (20 atoms, 32 k-points, bands at 4 k-points): 4.5 min on 32 vCPUs (Intel Xeon).", "Together these used 3.7 vCPU-hours."]}}